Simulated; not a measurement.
{"formula": "SnO2", "space_group": "P4_2/mnm", "property": "point defect", "of": {"defect": "Cr on Sn's site"}, "method": {"name": "r²SCAN supercell at one k-point, searched from several starting structures in PBEsol, relaxed in VASP, given its energies by single points in our DFT code, corrected for its size, and set against HSE06's band edges", "program": "VASP 6.6.1 for the supercells' structures, with our DFT code for their energies, our DFT code for the band edges and the permittivity, and pydefect 0.10.1 for the correction", "known_error": "Twenty-nine levels of Ti to Cu, nearly all in tetrahedral semiconductors, were 0.2 eV from measured ones on average, but both in gaps of over 3.5 eV were 0.8 too high; formation energies were 0.5 eV off for Schottky and Frenkel pairs, nearly all in halides, and a like calculation of neutral oxygen vacancies was 0.8 eV off. This method failed a later check on 3d metals on a host atom's site, though it would have passed without the cases in Ge. It missed 8 of 35 measured levels, and we allowed at most a fifth. With each missed one put at a band edge, it was off by 19% of the gap on average, and a guess of mid-gap by 23%. That leaves out 10 more, which it hadn't been run for. Of the 19 in hosts other than Ge it missed 1, and was off by 10%, against that guess's 24%. All those tests but the oxygen vacancies' had VASP's energies for the supercells, and not our DFT code's. The cells weren't relaxed again in our DFT code, which would usually change the energies only slightly. A capture's relaxation and emission peak are more sensitive to that."}, "notes": ["Charges from +2 to −2 were calculated, in a supercell of 72 atoms whose images lie 9.5 Å apart. There, at one mean-value k-point, away from Γ, VASP relaxed 27 defect structures with PBEsol, and then, with r²SCAN, the best at each charge that the defect held. A relaxation stops, often at its first step in the second functional, once it is predicted to gain under 4 meV more in the first or 8 meV in the second, and that gain is counted. One that runs out of steps may have up to 50 meV left. The size correction (after Kumagai and Oba) uses a static permittivity of 9.6 to 11.9 by axis.", "The remaining notes are on the crystal's structure and ground state.", "The gap of an oxide of Zn, Cd, In or tetravalent Sn in r²SCAN is often half the real one."], "caution": "Some of these results are doubtful; see the notes after them.", "structure": {"cell": {"a": 4.76, "c": 3.201}, "sites": [["Sn", "2a", 0, 0, 0], ["O", "4f", 0.3059, 0.3059, 0]], "relaxed_in": "r²SCAN", "starting_structure": "a measured one from the Crystallography Open Database"}, "values": {"host_band_gap_eV": 2.84, "stable_charges": [2, 1, 0, -1], "transition_levels": [{"charges": "+2/+1", "above_valence_band_eV": 0.19, "below_conduction_band_eV": 2.65}, {"charges": "+1/0", "above_valence_band_eV": 1.17, "below_conduction_band_eV": 1.67}, {"charges": "0/-1", "above_valence_band_eV": 2.19, "below_conduction_band_eV": 0.65}], "formation_energy_with_fermi_level_at_valence_band_top_eV": {"+2": -0.44, "+1": -0.25, "0": 0.92, "-1": 3.1}, "formation_energy_with_fermi_level_in_mid_gap_eV": 0.92, "growth_for_these_energies": {"favours_the_defect": "most", "chemical_potentials_from_elements_at_0_K_eV": {"Cr": -4.44, "Sn": -3.41}, "in_equilibrium_with": ["O₂ gas at 1000 K and 1 bar", "solid Cr₂O₃ from the Materials Project"]}, "unpaired_electrons": {"+2": null, "+1": 1, "0": 2, "-1": 3}, "capture_of_a_carrier": {"charge_before": 1, "captures": "electron", "zero_phonon_line_eV": 1.67, "relaxation_energy_eV": 0.69, "mean_phonon_energy_meV": 79, "huang_rhys_factor": null, "classical_barrier_to_nonradiative_capture_eV": null, "emission_peak_if_radiative_eV": 0.98, "emission_width_at_300_K_eV": 0.58}}, "ground_state": {"method": "r²SCAN", "program": "our DFT code", "energy_above_hull_meV_per_atom": 0, "magnetic_order": "none"}, "notes_on_the_results": {"notes": ["Aligned by the mean electrostatic potential, HSE06's valence-band top lies 0.90 eV below r²SCAN's, and its conduction-band bottom 0.15 eV above r²SCAN's, whose gap is 1.80 eV with the supercell's settings. These values leave out spin–orbit coupling, which hardly changes the ground state's gap. Unless it is said below, a deep level stays put while those edges move, so its depth changes by that edge's shift.", "The formation energies and levels are from single points in our DFT code with r²SCAN, at the same k-point, on the structures that VASP relaxed: the perfect cell's and the defect's at charges of +2, +1, 0, −1 and −2. The elements' energies are our DFT code's too, as the chemical potentials are. The structures, the spins, the orbitals that decide which states count and the relaxation that follows a capture are VASP's. So are r²SCAN's own gap and band edges above, and the energy by which the perfect crystal traps a carrier, which therefore compares only roughly with the energies here.", "With r²SCAN, VASP also ran the states that are stable or nearly so in a larger supercell, of 144 atoms whose images lie 13.5 Å apart, but not every run there finished and came to rest. So they all keep the first cell's energies.", "At a charge of +2, it has 6 O at 1.83 to 1.92 Å, where Sn had 6 O at 2.06 Å. At a charge of +1, with one unpaired electron and 75% of the atoms' spin on one Cr, it has 6 O at 1.90 Å, where Sn had 6 O at 2.06 Å. At a charge of 0, with two unpaired electrons and 89% of the atoms' spin on one Cr, it has 6 O at 1.93 to 1.96 Å, where Sn had 6 O at 2.06 Å. At a charge of −1, with three unpaired electrons and 97% of the atoms' spin on one Cr, it has 6 O at 2.01 Å, where Sn had 6 O at 2.06 Å.", "At a charge of +1 the defect can capture an electron from the conduction-band bottom, which frees 1.67 eV. The atoms then move, by 1.0 amu^½ Å in mass-weighted distance, and give 0.69 eV to phonons, so the emission peaks at 0.98 eV. Of that relaxation, 0.29 eV is the correction for the cell's size, mostly for the ions' polarisation beyond it. The motion and its forces are only those within the cell. By the forces that set off that motion, the phonons' mean energy is 79 meV. That makes the band 0.55 eV wide at half its height in the cold, and 0.58 eV at 300 K. The classical barrier to capture and the Huang–Rhys factor are too sensitive to the small forces that were left on the initial structure to be given. Any error in HSE06's gap passes into these energies. Stiff modes rule the phonons' mean energy, so a Huang–Rhys factor made from it would be a lower bound. This isn't the light of a transition within Cr's own d or f shells, which wasn't calculated. In our tests in GaN, this method's emission peaks were 0.15 to 0.9 eV too low.", "At a charge of 0 at least one starting structure didn't settle, or rearranged the whole cell, and is left out. Where Cr has a partly filled d or f shell, its levels are less sure, since r²SCAN misplaces such a shell. At a charge of +2 a state with two unpaired electrons lay lowest in PBEsol, but had some of its charge in a band. So the one that was kept, with no unpaired electrons, may be an excited state, and that charge more stable than it seems. That near the valence-band top, and at so high a charge, (+2/+1) may not lie in the gap at all, given the error of the correction for the cell's size.", "With the Fermi level at the valence-band top, the formation energy is 10.17 eV at a charge of −2. By these runs that charge is never stable, and in a larger cell the defect may not keep it.", "O₂ is taken as no richer than at 1000 K and 1 bar, and all else is at 0 K. With the Fermi level less than 0.25 eV above the valence-band top its energy is below zero, so it would form until it had pushed the Fermi level back.", "The level (+2/+1) lies inside r²SCAN's own valence band, and would leave the gap if it moved with that edge to HSE06's. By this method, the last hole at a charge of +2 is bound hardly more deeply, if at all, than one that traps itself in the perfect crystal, which gains 0.19 eV with its self-interaction avoided. So it may belong or pass to the host, and that charge may not be stable. Only the nearest neighbours are listed, so longer bonds may be left out. HSE06 often makes so wide a gap too narrow, by a few tenths of an eV or, in the widest, by over 2 eV, so levels may lie further from one edge or both than is given, and one just inside the true gap may be missed. The edges' error also passes into the formation energies of charged states, and of those with a shallow or localised carrier.", "The functionals r²SCAN and HSE06 agree that this defect can turn positive (a donor level) or negative (an acceptor level), but not on its charges: in r²SCAN it is stable at a charge of +2, +1, 0 and −1; in HSE06 at +1, 0 and −1. A level counts here however deep it is, and needn't dope the crystal. Further charges may be stable in HSE06. Of the levels that can be compared, (+1/0) differs most: r²SCAN and HSE06 put it 41% and 16% of the way up their gaps, and differ by 25% of the gap. These results aren't independent: the hybrid starts from r²SCAN's structures and spins and tries no other charge, and r²SCAN takes HSE06's band edges. The defect wasn't calculated in DD-RSH-CAM. The programs differ too, since r²SCAN's energies are our DFT code's and a hybrid's are VASP's, which can account for part of any disagreement. In r²SCAN, the two programs put this defect's levels up to 0.03 eV apart, or 1.1% of the gap."]}, "run_times": {"this_property": ["Our DFT code, r²SCAN single point, 7 runs: from 2 s (6 atoms, 175 k-points) to 41 s (72 atoms, 1 k-point, spin-polarised) on 4 vCPUs, summing to 2.8 min.", "Our DFT code, HSE06 single point (6 atoms, 175 k-points): 9 s on 16 vCPUs (AMD EPYC).", "Our DFT code, r²SCAN single point with band energies (6 atoms, 250 k-points, bands at 4 k-points): 5 s on 4 vCPUs (AMD EPYC).", "Our DFT code, r²SCAN DFPT Γ-point phonons, permittivity and Born charges with their ground state (6 atoms, 192 k-points, further k-points of its own for the field's response): 4 s on one H100 GPU.", "pydefect, finite-size charge corrections, 28 runs: 2 to 4 s each on 4 vCPUs, summing to 70 s.", "Its runs, timed or not, include those on the perfect crystal, and any on an element, but not those behind its hull of competing phases."]}}